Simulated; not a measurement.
{"formula": "Na2CePaSe4", "space_group": "P2/m", "property": "Bader charges", "method": {"name": "r²SCAN+rVV10, with Bader's analysis of the density", "program": "our DFT code", "known_error": "In our tests on over 100 crystals, our DFT code's and VASP's mean charges of an element differed by 0.01 e in the median, and by about 0.3 e at most, in perchlorates, where our DFT code's match a calculation with all the electrons."}, "notes": ["A Bader charge is not an oxidation state: in a salt it's usually smaller, and in an alloy it also counts how the atoms share the space.", "Our own script averages the atoms' charges, and gives any maximum of the density on a bond between two like atoms of a non-metal or metalloid to those atoms.", "Electrons between the atoms, as in an electride, count as an atom's unless the density has a maximum there.", "The values leave out spin–orbit coupling.", "The remaining notes are on the crystal's structure and ground state.", "Few compounds of Pa have been made, so a missing competing phase is likelier than usual.", "r²SCAN leaves the 4f electron of trivalent Ce at the Fermi level, which can make an insulator a metal. A partly filled 4f shell has several states in r²SCAN, and a calculation can end in one that is up to 0.1 eV per atom above the lowest.", "A partly filled 5f shell has several states in r²SCAN, and a calculation can end in one that is up to 0.1 eV per atom above the lowest, with another gap and another ranking of the magnetic orders.", "r²SCAN puts the filled 5f levels of protactinium too high and the empty ones too low, which can close a gap, and then makes its magnetic order unreliable.", "r²SCAN+rVV10 can give a metal moments that are too large, or that the real one lacks, and can choose the wrong order."], "caution": "The crystal's structure or ground state is in some doubt; see the notes after the results.", "values": {"mean_charges_e": {"Na": 0.86, "Ce": 1.73, "Pa": 1.93, "Se": -1.34}, "mean_basin_volumes_Å3": {"Na": 9.6, "Ce": 21.4, "Pa": 22.7, "Se": 37.5}}, "structure": {"cell": {"a": 7.329, "b": 4.199, "c": 7.336, "beta": 109.26}, "sites": [["Na", "1a", 0, 0, 0], ["Na", "1e", 0.5, 0.5, 0], ["Ce", "1f", 0, 0.5, 0.5], ["Pa", "1g", 0.5, 0, 0.5], ["Se", "2m", 0.2556, 0, 0.7429], ["Se", "2n", 0.259, 0.5, 0.2589]], "relaxed_in": "r²SCAN+rVV10", "starting_structure": "a calculated one from the Alexandria database"}, "ground_state": {"method": "r²SCAN+rVV10", "program": "our DFT code", "energy_above_hull_meV_per_atom": 37, "magnetic_order": "ferromagnetic", "kind_of_order_is_decided_in_this_method": false}, "notes_on_the_results": {"notes": ["The remaining notes are on the crystal's structure and ground state.", "The ground state's moments on protactinium are the spins alone, without the orbital moments that spin–orbit coupling brings. The real moments on protactinium, and their order, may be quite different, or they may vanish.", "The magnetic order is undecided, since the lowest states are too close to rank with confidence.", "Spin–orbit coupling takes the ground state's density of states at the Fermi level from 0.25 to 0.33 per eV per atom."]}, "run_times": {"this_property": ["Our DFT code, r²SCAN+rVV10 single point with Bader charges (8 atoms, 432 k-points, spin-polarised): 3.9 min on 16 vCPUs (Intel Xeon)."]}}